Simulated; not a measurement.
{"formula": "WMo2Se2S4", "space_group": "P3m1", "property": "band gap under pressure", "method": {"name": "r²SCAN+rVV10, from cells of slightly less and more volume with the shape and atoms relaxed, at 0 K", "program": "dft", "known_error": "In our tests of r²SCAN on nine mostly stiff crystals without moments, the gap's dE/d ln V was on average 1.0 eV from the measured one and its dE/dP 7 meV per GPa, though a soft crystal's error per GPa can be many times that."}, "notes": ["Its molecules, chains or layers are only weakly bound to one another, so the modulus, and any slope per GPa, is rough.", "The slopes leave out spin–orbit coupling, which can change them."], "caution": "Some of these results are doubtful; see the notes after them.", "structure": {"cell": {"a": 3.212, "c": 19.619}, "sites": [["W", "1a", 0, 0, 0], ["Mo", "1a", 0, 0, 0.3461], ["Mo", "1b", "1/3", "2/3", 0.6725], ["Se", "1a", 0, 0, 0.5864], ["Se", "1a", 0, 0, 0.7587], ["S", "1b", "1/3", "2/3", 0.0789], ["S", "1b", "1/3", "2/3", 0.2674], ["S", "1b", "1/3", "2/3", 0.4248], ["S", "1b", "1/3", "2/3", 0.921]], "relaxed_in": "r²SCAN+rVV10", "starting_structure": "a calculated one from the Alexandria database"}, "values": {"gap_slope_with_pressure_meV_per_GPa": null, "gap_slope_with_log_volume_eV": null, "least_direct_gap_slope_with_log_volume_eV": -1.65, "hydrostatic_bulk_modulus_GPa": 35.8}, "ground_state": {"method": "r²SCAN+rVV10", "program": "dft", "energy_above_hull_meV_per_atom": 20, "band_gap_eV": 0.81, "band_gap_with_spin_orbit_eV": 0.79, "magnetic_order": "none"}, "notes_on_the_results": {"notes": ["With 2% less and more volume (steps of 0.02 in ln V), and the shape and atoms relaxed, the pressure changes by +0.83 and −0.61 GPa, which is a bulk modulus of 35.8 GPa. Each 1% of volume changes a by 0.11% and c by 0.78%.", "The r²SCAN+rVV10 gap changes by −21 meV when squeezed and by +11 meV when stretched. Those make no single slope. The squeezed side alone gives a dE/d ln V of 1.03 eV and the stretched side 0.54, and neither counts as a result.", "The least direct gap changes by +32 meV when squeezed and by −33 meV when stretched, so its dE/d ln V is −1.65 eV and its dE/dP is 46.0 meV per GPa.", "Its elastic constants didn't settle whether the structure is mechanically stable, and these results are for it with its symmetry kept.", "The remaining notes are on the crystal's structure and ground state.", "At its size, the gap in r²SCAN+rVV10 is typically 20 to 40% too narrow, by our tests, and can be under half the real one."]}, "run_times": {"this_property": ["r²SCAN+rVV10 relaxation in a fixed cell, 7 runs (9 atoms, 288 k-points): from 11 s (1 step) to 32 s (6 steps) on 16 vCPUs, summing to 2.1 min.", "r²SCAN+rVV10 single point with band energies, 3 runs (9 atoms, 200 k-points, bands at 28 k-points): 15 to 18 s each on 4 vCPUs (AMD EPYC), summing to 48 s.", "Together these used 38 vCPU-minutes."]}}